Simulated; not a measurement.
{"material": "amorphous In₄₄Sn₂₈Al₂₁Ga₇ oxide", "family": "amorphous oxide semiconductors", "design": {"base": "In", "second": "Al", "second_percent": 21, "third": "Ga", "third_percent": 7, "fourth": "Sn", "fourth_percent": 28}, "nominal_atomic_percent": {"Al": 7.95, "Ga": 2.65, "In": 16.67, "O": 62.12, "Sn": 10.61}, "method": "One cell of this glass, which learned potentials quenched from the melt and DFT then relaxed. One cell's values scatter about the glass's. Springs kept the hot anions from pairing. So fast a quench leaves more disorder than a real glass has, and the composition may really crystallise or unmix. VASP then calculated the cells in r²SCAN+rVV10 at one k-point, without spin. A cell counts as relaxed if no force is over 0.15 eV/Å. A learned potential proposes how the ions follow a strain or a field, and directions in which it slides are pinned. That can leave one cell's modulus a fifth too high. The moduli are Voigt's averages, an upper bound. Neighbours are counted within 1.32 times the cation's usual distance to its three nearest anions, and their means are over the cations. The mean bond length averages each kind of bond's median. The formation energy is from the elements' crystals and molecules, whose runs had their own cutoff and k-meshes, with no correction. The electrons' responses are plain r²SCAN's. ε∞ is from our DFT code, by perturbation theory on a 3×3×3 mesh, with the cells as VASP had relaxed them. The ions' part of κ is VASP's, with Born charges from a finite field at one k-point. The spectrum is VASP's, of independent electrons on a 3×3×3 mesh, with the empty bands raised by HSE06's shift. Tauc's line is fitted where α is 30,000 to 200,000 per cm, and no gap is given where it ends well below the cells' lowest transitions. The index is at 633 nm, from our DFT code's ε∞, with that spectrum's dispersion.", "check_against_measurements": {"summary": "Against measurements on dense films and bulk glasses of oxides and oxynitrides, this method's mean error, and its root-mean-square error in a change, were: density 1% low and 5% (45 cases); Young's modulus 18% low and 21% (29 cases); index 1% high and 3% (34 cases); dielectric constant κ 3% low and 37% (76 cases); Tauc gap 13% low and 23% (31 cases, and 1 with no value). Over amorphous materials of all sorts, they were 1% high and 2% for 50 bond lengths, and 1% high and 13% for 53 coordination numbers. No formation energy or thermal conductivity was compared. Those cases had ε∞ from VASP's finite field at one k-point, so the index and κ with our DFT code's ε∞ haven't been compared with measurements.", "properties": {"density": {"bar": "met", "least_change_taken_as_resolved": "12%"}, "Young's modulus": {"bar": "missed, with an error in a change of 21% (23% among films), against a bar of 11% and 64% for predicting no change", "least_change_taken_as_resolved": "26%"}, "refractive index": {"bar": "missed, with an error in a change of 4.1% among films, against a bar of 3.5% and 19% for predicting no change", "least_change_taken_as_resolved": "7%"}, "dielectric constant κ": {"bar": "missed, with an error in a change of 37% (45% among films), against a bar of 15% and 90% for predicting no change", "least_change_taken_as_resolved": "57%"}, "mean bond length": {"bar": "missed, with an error in a change of 2.7% among films, against a bar of 2% and 22% for predicting no change", "least_change_taken_as_resolved": "4%"}, "mean coordination number": {"bar": "missed, with an error in a change of 13% (15% among films), against a bar of 10% and 69% for predicting no change", "least_change_taken_as_resolved": "17%"}}}, "atoms_in_the_cell": {"Al": 8, "Ga": 2, "In": 16, "O": 61, "Sn": 11}, "density_g_per_cm3": 6.283, "youngs_modulus_gpa": 133.156, "mean_coordination": 5.541, "mean_bond_length_angstrom": 2.063, "formation_energy_ev_per_atom": -2.081, "static_dielectric_constant": 15.819, "refractive_index": 2.092, "bulk_modulus_gpa": 115.112, "shear_modulus_gpa": 50.931, "electronic_dielectric_constant": 4.18, "hse06_gap_between_levels_at_gamma_ev": 2.406, "failures": [], "structure_from_the_learned_potential": {"cubic_cell_side_angstrom": 10.609, "positions_angstrom": {"Al": [[7.295, 3.185, 6.704], [4.794, 7.861, 3.729], [4.806, 0.624, 4.17], [8.149, 1.006, 9.93], [9.468, 5.935, 3.048], [5.155, 9.101, 6.349], [0.047, 1.149, 1.537], [8.29, 3.458, 1.53]], "Ga": [[2.606, 7.802, 7.756], [0.591, 6.995, 10.562]], "In": [[10.462, 2.323, 7.487], [1.761, 10.19, 5.73], [2.538, 10.267, 2.004], [8.636, 5.371, 8.519], [1.518, 7.18, 3.193], [0.895, 4.011, 1.639], [4.209, 7.793, 0.58], [4.199, 1.821, 6.928], [2.355, 2.518, 4.279], [6.619, 10.274, 2.02], [3.885, 5.558, 5.452], [8.505, 8.389, 10.393], [5.527, 6.4, 8.893], [10.283, 8.049, 6.605], [7.069, 6.4, 1.66], [8.098, 10.388, 6.797]], "O": [[9.373, 6.085, 6.399], [2.316, 4.252, 5.481], [10.141, 7.492, 2.624], [0.594, 4.394, 7.877], [2.76, 3.619, 2.459], [6.921, 4.46, 5.503], [4.581, 2.42, 4.861], [1.236, 6.011, 1.344], [7.895, 6.286, 3.727], [8.529, 3.441, 7.921], [2.597, 8.287, 1.748], [0.381, 10.232, 2.424], [9.661, 0.475, 0.169], [0.294, 5.352, 3.878], [8.845, 5.171, 1.592], [5.743, 3.183, 7.544], [8.491, 0.3, 3.331], [3.019, 0.453, 3.84], [7.674, 1.726, 5.766], [4.27, 8.255, 9.099], [10.106, 0.484, 5.869], [3.871, 0.658, 8.792], [0.117, 8.758, 10.557], [9.507, 6.532, 9.911], [9.161, 8.939, 8.24], [8.48, 8.594, 5.392], [7.099, 6.522, 7.549], [4.697, 9.95, 0.721], [6.542, 1.175, 8.94], [0.596, 8.737, 4.711], [1.083, 1.27, 8.816], [1.815, 3.784, 10.349], [9.943, 2.795, 1.194], [4.831, 4.81, 3.71], [6.76, 4.86, 9.668], [8.181, 3.072, 3.305], [3.43, 8.866, 6.48], [5.196, 7.009, 2.265], [3.816, 5.982, 7.567], [3.27, 3.209, 8.302], [1.187, 9.229, 7.698], [7.587, 2.437, 0.243], [3.271, 7.144, 4.244], [7.952, 8.591, 2.006], [1.895, 6.797, 9.246], [2.203, 1.518, 6.187], [9.093, 0.876, 8.374], [5.645, 7.586, 5.339], [6.57, 7.428, 10.477], [4.48, 2.815, 0.198], [4.103, 5.675, 0.014], [7.261, 10.109, 10.503], [6.384, 4.228, 1.837], [1.805, 1.194, 0.86], [5.173, 0.161, 5.834], [6.321, 9.355, 7.667], [10.143, 3.263, 5.653], [5.838, 1.443, 2.935], [0.474, 2.098, 3.293], [5.18, 9.546, 3.479], [1.39, 6.759, 6.539]], "Sn": [[2.365, 4.903, 8.769], [6.065, 3.024, 9.566], [9.365, 1.814, 4.444], [2.706, 1.999, 9.852], [0.502, 5.023, 5.902], [5.417, 10.089, 9.388], [6.217, 3.321, 3.866], [4.351, 4.43, 1.594], [7.481, 6.603, 5.614], [9.524, 9.201, 3.406], [0.028, 10.188, 9.133]]}}, "structure_relaxed_by_dft": {"cubic_cell_side_angstrom": 10.575, "positions_angstrom": {"Al": [[7.268, 3.191, 6.684], [4.79, 7.819, 3.706], [4.796, 0.623, 4.17], [8.116, 1.003, 9.88], [9.43, 5.912, 3.025], [5.147, 9.064, 6.316], [0.035, 1.13, 1.522], [8.251, 3.435, 1.511]], "Ga": [[2.612, 7.787, 7.734], [0.618, 6.995, 0.031]], "In": [[10.44, 2.327, 7.478], [1.755, 10.158, 5.696], [2.553, 10.231, 2.001], [8.651, 5.349, 8.521], [1.51, 7.159, 3.212], [0.874, 3.974, 1.669], [4.161, 7.76, 0.555], [4.178, 1.832, 6.919], [2.341, 2.511, 4.28], [6.589, 10.247, 1.998], [3.892, 5.534, 5.451], [8.482, 8.375, 10.356], [5.525, 6.371, 8.848], [10.247, 8.029, 6.585], [7.043, 6.367, 1.616], [8.043, 10.366, 6.772]], "O": [[9.352, 6.066, 6.375], [2.313, 4.247, 5.467], [10.107, 7.46, 2.565], [0.582, 4.398, 7.88], [2.759, 3.564, 2.451], [6.908, 4.454, 5.472], [4.567, 2.415, 4.857], [1.297, 5.96, 1.38], [7.858, 6.269, 3.695], [8.501, 3.426, 7.905], [2.549, 8.252, 1.719], [0.385, 10.2, 2.436], [9.606, 0.451, 0.167], [0.276, 5.337, 3.878], [8.832, 5.136, 1.571], [5.715, 3.223, 7.521], [8.457, 0.302, 3.296], [3.007, 0.438, 3.854], [7.64, 1.736, 5.738], [4.234, 8.246, 9.05], [10.061, 0.451, 5.821], [3.854, 0.662, 8.769], [0.146, 8.758, 10.541], [9.497, 6.524, 9.916], [9.129, 8.909, 8.213], [8.436, 8.564, 5.362], [7.097, 6.473, 7.525], [4.667, 9.921, 0.722], [6.52, 1.177, 8.863], [0.591, 8.684, 4.685], [1.079, 1.278, 8.811], [1.786, 3.769, 10.339], [9.895, 2.768, 1.158], [4.812, 4.799, 3.691], [6.768, 4.852, 9.673], [8.157, 3.061, 3.287], [3.421, 8.853, 6.429], [5.167, 6.976, 2.228], [3.815, 5.974, 7.548], [3.256, 3.219, 8.287], [1.19, 9.213, 7.667], [7.538, 2.405, 0.245], [3.273, 7.104, 4.225], [7.908, 8.559, 1.981], [1.885, 6.801, 9.24], [2.176, 1.523, 6.188], [9.069, 0.876, 8.335], [5.631, 7.552, 5.321], [6.534, 7.424, 10.42], [4.467, 2.797, 0.207], [4.075, 5.634, 10.553], [7.217, 10.084, 10.451], [6.366, 4.21, 1.824], [1.788, 1.166, 0.851], [5.197, 0.169, 5.831], [6.304, 9.288, 7.643], [10.118, 3.247, 5.638], [5.81, 1.438, 2.925], [0.47, 2.112, 3.266], [5.159, 9.51, 3.474], [1.398, 6.746, 6.521]], "Sn": [[2.359, 4.908, 8.783], [6.044, 3.022, 9.532], [9.336, 1.805, 4.423], [2.699, 2.003, 9.836], [0.507, 5.011, 5.897], [5.394, 10.052, 9.347], [6.2, 3.312, 3.85], [4.325, 4.42, 1.591], [7.471, 6.581, 5.592], [9.485, 9.162, 3.382], [0.039, 10.156, 9.101]]}}, "run_times": ["r²SCAN response to a field in our DFT code, 4 runs (98 to 103 atoms): 27 to 35 s each on one H100."]}